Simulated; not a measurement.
{"formula": "Pa3PuN7", "space_group": "Cmcm", "property": "electric field gradients and quadrupole couplings", "method": {"name": "r²SCAN", "program": "dft", "known_error": "In our tests on 74 crystals, none a known magnet or with a U, 83 quadrupole couplings lay typically 10% from the measured ones, but small ones can be far off, and in four salts with nearly degenerate d orbitals Fe's Mössbauer splittings were mostly 1.6 to 3 times too large."}, "notes": ["The gradients are for atoms at rest. Vzz is the tensor's principal value of largest size. A coupling is the size of eQVzz/h, for the isotope's tabulated quadrupole moment Q (Stone, IAEA, INDC(NDS)-0833, 2021). A site's number counts its element's sites in the structure's order.", "Spin–orbit coupling is left out, which can move the gradients at and beside Pa and Pu. In our tests it moved some heavy elements' by next to nothing, and Bi's in Bi₂Se₃ by over half.", "The remaining notes are on the crystal's structure and ground state.", "Few compounds of Pa have been made, so a missing competing phase is likelier than usual.", "A partly filled 5f shell has several states in r²SCAN, and a calculation can end in one that is up to 0.1 eV per atom above the lowest, with another gap and another ranking of the magnetic orders.", "r²SCAN puts the filled 5f levels of plutonium too high and the empty ones too low, so the real gap may be much wider than r²SCAN's.", "r²SCAN can choose the wrong magnetic order, or give one to a crystal that really has none."], "caution": "Some of these results are doubtful; see the notes after them.", "values": {"sites": {"Pa1": {"Vzz_1e21_V_per_m2": null}, "Pa2": {"Vzz_1e21_V_per_m2": null}, "Pu": {"Vzz_1e21_V_per_m2": null}, "N1": {"Vzz_1e21_V_per_m2": -1.56, "asymmetry": 0.53, "Vzz_axis": "along a", "isotope": "14N", "quadrupole_coupling_size_MHz": 0.772, "highest_NQR_line_MHz": 0.681}, "N2": {"Vzz_1e21_V_per_m2": 0.51, "asymmetry": 0.44, "Vzz_axis": "at 65° to its shortest bond (to Pu)", "isotope": "14N", "quadrupole_coupling_size_MHz": 0.253, "highest_NQR_line_MHz": 0.217}, "N3": {"Vzz_1e21_V_per_m2": -0.5, "asymmetry": 0.54, "Vzz_axis": "at 24° to its shortest bond (to Pa)", "isotope": "14N", "quadrupole_coupling_size_MHz": 0.245, "highest_NQR_line_MHz": 0.217}, "N4": {"Vzz_1e21_V_per_m2": -1.12, "asymmetry": 0.82, "isotope": "14N", "quadrupole_coupling_size_MHz": 0.551, "highest_NQR_line_MHz": 0.526}}}, "structure": {"cell": {"a": 7.571, "b": 10.735, "c": 7.608}, "sites": [["Pa", "4a", 0, 0, 0], ["Pa", "8g", 0.2341, 0.2618, 0.25], ["Pu", "4b", 0, 0.5, 0], ["N", "4c", 0, 0.1345, 0.25], ["N", "4c", 0, 0.4054, 0.25], ["N", "4c", 0, 0.8711, 0.25], ["N", "16h", 0.2194, 0.3758, 0.5241]], "relaxed_in": "r²SCAN", "starting_structure": "a calculated one from the Alexandria database"}, "ground_state": {"method": "r²SCAN", "program": "dft", "energy_above_hull_meV_per_atom": 36, "magnetic_order": "antiferromagnetic"}, "notes_on_the_results": {"notes": ["In 10²¹ V/m², Vzz comes out as +27.4 (asymmetry 0.40) at Pa1, +36.1 (asymmetry 0.23) at Pa2 and +64.3 (asymmetry 0.60) at Pu. That isn't given as a value, since the f shell may be partly filled, and this calculation can't be relied on for which of its orbitals are filled.", "By Löwdin's projections, N1's p orbital along the axis of Vzz holds 1.32 electrons, and the two across it 1.29 each on average; N2's p orbital along the axis of Vzz holds 1.29 electrons, and the two across it 1.28 each on average; N4's p orbital along the axis of Vzz holds 1.31 electrons, and the two across it 1.29 each on average. These counts move charge from anions to cations, so they compare only between sites with like neighbours, and to about 0.03 electron. In our tests an imbalance of under 0.2 electron followed the gradient poorly.", "The gradients are those of the magnetic state, whose order, uneven filling of the orbitals or slight distortion can give a site a gradient or an asymmetry that the structure's symmetry forbids. Where it makes a site's atoms differ, the largest is given. Vzz runs from −1.12 to +1.07 at N4 and from +24.2 to +36.1 at Pa2. An NQR line leaves out the hyperfine field of that order, which would split it.", "Where the asymmetry is near 1, Vzz's sign and axis say little.", "The remaining notes are on the crystal's structure and ground state.", "The ground state's moments on plutonium are the spins alone, without the orbital moments that spin–orbit coupling brings. The real moments on plutonium, and their order, may be quite different, or they may vanish.", "In its magnetic order, a distortion strains the crystal by up to 0.7% and shifts atoms by up to 0.07 Å, which is averaged out in the structure that is given.", "The ground state's band edges weren't searched for again with spin–orbit coupling, so its gap with that may be too wide."]}, "run_times": {"this_property": ["r²SCAN single point with electric field gradients (44 atoms, 90 k-points, spin-polarised): 2.6 min on 16 vCPUs (Intel Xeon).", "r²SCAN single point (44 atoms, 90 k-points, spin-polarised): 6.2 min on 16 vCPUs (Intel Xeon).", "Together these used 2.3 vCPU-hours."]}}